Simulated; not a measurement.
{"formula": "C8H30N4O12P4", "space_group": "P-1", "property": "orbital make-up of the electronic states", "method": {"name": "r²SCAN+rVV10, with Löwdin's projections of the states", "program": "our DFT code", "known_error": "In our tests on 61 crystals, our DFT code and VASP agreed within 0.05 eV on a centre and 1 point on a share nine times in ten, but another choice of orbitals often changes a share by 10 to 60% of itself, and typically moves a centre by 0.1 eV, or by 0.3 for an early metal's d and 0.7 for a metal's p."}, "notes": ["Our DFT code projects the states on free atoms' orbitals, made orthogonal by Löwdin's method, and our own script averages over energy, so counts and shares are approximate.", "A shell's centre is the mean energy of the middle 80% of its filled states, over all its element's atoms, and its marks are the means around their 10% and 90% points. Its count includes its share of the bonds, so a formally empty shell has one too.", "What a shell has below the lowest energy that is counted, as in the 2s bands of N, O and F, is left out, so its count can be short.", "Energies are from the valence-band top, and states are counted down to −12 eV. A shell may have gaps between its marks, so its centre is a mean and needn't be a level. Weight in a distant band can pull a mark far out, and the centre too.", "The shares of the highest filled and the lowest empty state are means over any states that are degenerate with them. Those within 0.3 eV can differ, since a flatter band nearby can outweigh that state.", "The remaining notes are on the crystal's structure and ground state.", "In a crystal of molecules, the gap in r²SCAN+rVV10 was typically 35 to 45% narrower than by G₀W₀ in our tests."], "caution": "Some of these results are doubtful; see the notes after them.", "values": {"filled_shells": {"C 2p": {"electrons_per_atom": 3.1, "centre_eV": -4.1, "lower_mark_eV": -8.4, "upper_mark_eV": -1.2}, "H 1s": {"electrons_per_atom": 0.6, "centre_eV": -5.58, "lower_mark_eV": -9.7, "upper_mark_eV": -2.0}, "P 3p": {"electrons_per_atom": 1.4, "centre_eV": -5.15, "lower_mark_eV": -9.4, "upper_mark_eV": -2.3}, "O 2p": {"electrons_per_atom": 5.0, "centre_eV": -2.59, "lower_mark_eV": -6.8, "upper_mark_eV": -0.5}, "N 2p": {"electrons_per_atom": 4.0, "centre_eV": -6.74, "lower_mark_eV": -8.8, "upper_mark_eV": -3.1}}, "shares_within_0.3_eV_of_the_valence_band_top_percent": {"O 2p": 81, "C 2p": 10, "N 2p": 3, "H 1s": 2, "P 3p": 1, "the rest": 3}, "shares_within_0.3_eV_of_the_conduction_band_bottom_percent": {"H 1s": 38, "C 2p": 10, "O 2p": 4, "P 3p": 3, "N 2p": 2, "the rest": 44}, "shares_of_the_highest_filled_state_percent": {"O 2p": 90, "C 2p": 3, "N 2p": 2, "P 3p": 1, "H 1s": 1, "the rest": 2}, "shares_of_the_lowest_empty_state_percent": {"H 1s": 38, "C 2p": 10, "O 2p": 3, "P 3p": 2, "N 2p": 2, "the rest": 44}}, "structure": {"cell": {"a": 5.647, "b": 8.02, "c": 10.493, "alpha": 72.51, "beta": 79.27, "gamma": 85.34}, "sites": [["C", "2i", 0.0797, 0.0762, 0.4586], ["C", "2i", 0.2734, 0.0499, 0.9049], ["C", "2i", 0.3103, 0.2327, 0.9129], ["C", "2i", 0.3675, 0.3726, 0.7752], ["H", "2i", 0.0293, 0.1928, 0.4919], ["H", "2i", 0.0172, 0.4821, 0.7545], ["H", "2i", 0.0581, 0.2976, 0.7198], ["H", "2i", 0.1234, 0.8453, 0.6962], ["H", "2i", 0.1138, 0.0098, 0.2793], ["H", "2i", 0.1217, 0.0484, 0.8545], ["H", "2i", 0.1585, 0.2249, 0.2561], ["H", "2i", 0.1484, 0.2765, 0.9712], ["H", "2i", 0.1867, 0.4744, 0.6039], ["H", "2i", 0.2686, 0.0433, 0.4651], ["H", "2i", 0.2339, 0.9604, 1.0069], ["H", "2i", 0.2666, 0.5394, 1.0105], ["H", "2i", 0.4333, -0.0001, 0.8507], ["H", "2i", 0.4583, 0.2283, 0.9676], ["H", "2i", 0.4929, 0.7545, 0.5109], ["P", "2i", 0.3801, 0.6971, 0.3404], ["P", "2i", 0.4449, 0.5807, 0.7972], ["O", "2i", 0.217, 0.8204, 0.2532], ["O", "2i", 0.2427, 0.6081, 0.9163], ["O", "2i", 0.2628, 0.5385, 0.4408], ["O", "2i", 0.3072, 0.4387, 0.1631], ["O", "2i", 0.4067, 0.7283, 0.6738], ["O", "2i", 0.4867, 0.196, 0.5901], ["N", "2i", 0.0548, 0.1189, 0.3138], ["N", "2i", 0.1472, 0.4104, 0.7092]], "relaxed_in": "r²SCAN+rVV10", "starting_structure": "a measured one from the Crystallography Open Database"}, "ground_state": {"method": "r²SCAN+rVV10", "program": "our DFT code", "energy_above_hull_meV_per_atom": 79, "magnetic_order": "none"}, "notes_on_the_results": {"notes": ["The rest of the states lies in shells that aren't named, such as most elements' outer s, or in no orbital, as between the atoms. At the conduction-band bottom it is so large that the named shells are a poor description."]}, "run_times": {"this_property": ["Our DFT code, r²SCAN+rVV10 single point with density of states (58 atoms, 60 k-points, 480-point k-mesh for the density of states): 1.9 min on 16 vCPUs (AMD EPYC)."]}}